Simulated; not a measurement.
{"formula": "Rb2NbTe3O12", "space_group": "R-3m", "property": "relaxed structure and formation energy", "method": {"name": "r²SCAN", "program": "our DFT code", "known_error": "On oxides and halides in our tests, it missed measured formation enthalpies by 0.07 eV per atom and volumes by 1% on average. Its competing phases and elements may have used any of our builds. Put on one zero, their energies agreed within 0.13 meV per atom in nine of ten, but about one magnetic run in fifty ended in another state."}, "notes": ["A learned potential took the relaxation's first steps, and DFT finished it. No distortion of lower symmetry was looked for, except any that an order of spins or orbitals brings, so the crystal may be unstable against one.", "The values with spin–orbit coupling rest on a further run, with no atom moved. All the others leave it out. In our tests on six compounds, our DFT code and VASP differed by 0.01 eV per atom on average in the coupling's effect on the formation energy.", "The hull is built from a list of measured and predicted phases of these elements, in the same method. Most of those were relaxed by a learned potential and then loosely by DFT, which in a few left the potential's cell as it was.", "In our tests the cohesive energies of 22 transition metals missed by 0.4 eV per atom on average, and a compound carries its elements' errors in proportion.", "The states at the Fermi level are averaged over about 0.1 eV.", "A label such as O1 counts that element's sites, in the structure's order.", "The formation energy is relative to bcc Rb, bcc Nb, trigonal Te and O₂ molecules.", "Our list of phases has no other structure of this formula, so none was compared."], "caution": "Some of these results are doubtful; see the notes after them.", "structure": {"cell": {"a": 7.289, "c": 17.89}, "sites": [["Rb", "6c", 0, 0, 0.3728], ["Nb", "3a", 0, 0, 0], ["Te", "9d", 0.5, 0, 0.5], ["O", "18h", 0.13, 0.87, 0.9379], ["O", "18h", 0.1302, 0.8698, 0.1896]], "relaxed_in": "r²SCAN", "before_relaxation": {"source": "a calculated one from the Alexandria database", "space_group": "R-3m", "cell": {"a": 7.383, "c": 18.162}, "sites": [["Rb", "6c", 0, 0, 0.3738], ["Nb", "3a", 0, 0, 0], ["Te", "9d", 0.5, 0, 0.5], ["O", "18h", 0.1301, 0.8699, 0.9379], ["O", "18h", 0.1313, 0.8687, 0.1902]]}}, "values": {"formation_energy_eV_per_atom": -1.649, "energy_above_hull_meV_per_atom": 17, "cohesive_energy_eV_per_atom": 4.36, "band_gap_eV": 0.0, "states_at_fermi_level_per_eV_per_atom": 0.17, "unenhanced_sommerfeld_coefficient_mJ_per_K2_per_mol_of_atoms": 0.4, "density_g_per_cm3": 5.07, "volume_Å3_per_atom": 15.25, "magnetic_order": "none", "formation_energy_with_spin_orbit_eV_per_atom": -1.637, "band_gap_with_spin_orbit_eV": 0.0, "states_at_fermi_level_with_spin_orbit_per_eV_per_atom": 0.17, "dimensions_of_bonding": 3, "is_polar": false, "nearest_neighbours_Å": {"Te–O": 1.93, "Nb–O": 1.98, "Rb–O": 3.15}, "neighbours": {"Rb": "18 O (6 at 3.15 to 3.17 and 12 at 3.67 to 3.71 Å)", "Nb": "6 O at 1.98 Å [NbO₆ octahedron]", "Te": "6 O (2 at 1.93 and 4 at 1.96 Å) [TeO₆ octahedron, angles 87 to 93°]", "O1": "1 Te at 1.93 Å, 1 Nb at 1.98 Å (Te–O–Nb 138°) and 3 Rb (1 at 3.15 and 2 at 3.70 Å)", "O2": "2 Te at 1.96 Å (137° apart) and 3 Rb (1 at 3.17, 1 at 3.67 and 1 at 3.71 Å)"}, "lowest_mixture_of_other_formulas": [{"formula": "RbTe2O6", "space_group": "C2/m", "share_of_atoms": 0.5, "formation_energy_eV_per_atom": -1.272, "structure_is_by_analogy": true}, {"formula": "RbNbTeO6", "space_group": "Imma", "share_of_atoms": 0.5, "formation_energy_eV_per_atom": -2.06, "structure_is_from": "the Materials Project"}], "energy_above_that_mixture_meV_per_atom": 17}, "notes_on_the_results": {"notes": ["Through its 6 O, Nb shares corners with 6 Te. Through its 6 O, Te shares corners with 2 Nb and 4 Te (Te–O–Te 137°). That count leaves out Rb.", "No lower state came from starting with parallel spins.", "Its Fermi level lies about 1.0 eV above a gap of about 1.9 eV, with 1 electron between them for every 18 atoms.", "By the formula's charges, its Te has a partly filled s shell, so in the real crystal those ions may split into two valences and open a gap. In our tests BaBiO₃, SrBiO₃ and BiO₂ were metals with one Bi site, but had gaps in lower forms with two."]}, "run_times": {"relaxation_and_ground_state": ["The learned potential PET-MAD, first guess at the structure, which DFT may not use (18 atoms): 18 s on 4 vCPUs (AMD EPYC).", "Our DFT code, r²SCAN single point, 2 runs (18 atoms): 12 s (5×5×5 k-mesh, light settings) and 20 s (50 k-points, spin-polarised) on 4 vCPUs (Intel Xeon).", "Our DFT code, r²SCAN single point, 3 runs (18 atoms): from 8 s (7×7×7 k-mesh) to 14 s (5×5×5 k-mesh, spin-polarised, light settings) on 16 vCPUs (Intel Xeon), summing to 33 s.", "Our DFT code, r²SCAN relaxation (18 atoms, 5×5×5 k-mesh, 5 steps): 15 s on 16 vCPUs (Intel Xeon).", "Our DFT code, r²SCAN single point with band energies (18 atoms, 6×6×6 k-mesh, bands at 101 k-points): 21 s on 16 vCPUs (Intel Xeon).", "Our DFT code, r²SCAN single point with density of states (18 atoms, 4×4×4 k-mesh, 8×8×8 k-mesh for the density of states): 22 s on 16 vCPUs (Intel Xeon).", "Our DFT code, r²SCAN+SOC single point with density of states (18 atoms, 4×4×4 k-mesh, 8×8×8 k-mesh for the density of states): 45 s on 16 vCPUs (Intel Xeon).", "Together these used 40 vCPU-minutes."]}}